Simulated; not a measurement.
{"formula": "AgInSiS4", "space_group": "I-4", "property": "phonon spectrum", "method": {"name": "harmonic phonons by finite displacements in r²SCAN", "program": "The DFT code for the forces and phonopy 4.13 for the interpolation, with our own scripts for the force constants and sums", "known_error": "In our tests of r²SCAN on insulators without moments, the highest optical frequency at Γ, without any longitudinal shift, was typically 1.3% from the measured one (91 crystals) and the entropy at 298 K 1.2% (62), with nine in ten within about 6 and 4%, but one soft polar mode was 30% too low."}, "notes": ["The force constants are from frozen waves at 4 distinct wavevectors, on a superlattice that is at least 11 Å across.", "The LO–TO splitting is from Born charges and ε∞ found by perturbation theory with r²SCAN.", "The optical frequencies at Γ are without the shift of the longitudinal modes.", "The sums over the modes are given whether or not the crystal survives to each temperature, and leave out anharmonicity and thermal expansion.", "An instability between the calculated wavevectors could be missed, as could a weak one to a uniform strain.", "The Debye temperature is that of a Debye spectrum with the same mean frequency, and can lie far from the usual one, which rests on the sound waves.", "The dispersion's lines are in the reciprocal axes of the conventional cell, and run from Γ up to the wave that doubles the primitive cell. A point with * is interpolated, which is least sure for the lowest branches, and can make a real mode imaginary. At ζ = 0 the longitudinal modes have their shift for that direction.", "Wavevectors q are in the reciprocal axes of the conventional cell.", "The remaining notes are on the crystal's structure and ground state.", "r²SCAN puts Cu's and Ag's filled d levels too high, so such a compound's gap is typically 0.6 to 1.1 eV too narrow, and can close."], "structure": {"cell": {"a": 5.912, "c": 9.697}, "sites": [["Ag", "2a", 0, 0, 0], ["In", "2b", 0, 0, 0.5], ["Si", "2c", 0, 0.5, 0.25], ["S", "8g", 0.2177, 0.2729, 0.3575]], "relaxed_in": "r²SCAN", "starting_structure": "a calculated one, made by putting other elements into a structure from the Materials Project or the Crystallography Open Database and relaxing it with the learned potential PET-OMat"}, "values": {"has_imaginary_modes": false, "highest_frequency_cm-1": 552, "optical_frequencies_at_gamma_cm-1": [53, 53, 62, 115, 115, 169, 189, 208, 208, 229, 278, 327, 327, 335, 397, 460, 525, 525], "highest_longitudinal_frequency_at_gamma_cm-1": 552, "frequencies_at_zone_boundary_cm-1": {"q = (1/2, 0, 1/2)": [35, 47, 51, 62, 75, 93, 103, 116, 176, 189, 199, 213, 223, 282, 324, 328, 337, 399, 472, 533, 544], "q = (0, 0, 1)": [40, 40, 50, 77, 77, 94, 115, 115, 177, 193, 206, 206, 210, 291, 321, 330, 330, 398, 500, 535, 535], "q = (1/2, 1/2, 0)": [41, 47, 52, 64, 74, 100, 102, 110, 180, 190, 195, 210, 228, 285, 321, 324, 336, 400, 476, 532, 548]}, "dispersion_cm-1": {"(ζ, 0, 0)": {"ζ = 0": [0, 0, 0, 53, 57, 62, 115, 122, 169, 189, 208, 213, 229, 278, 327, 335, 341, 397, 460, 525, 552], "ζ = 1/4*": [25, 31, 45, 56, 63, 65, 110, 120, 173, 187, 205, 211, 228, 279, 325, 333, 340, 398, 463, 528, 549], "ζ = 1/2*": [41, 47, 53, 66, 75, 82, 103, 117, 175, 190, 199, 210, 225, 283, 318, 331, 338, 399, 473, 533, 543], "ζ = 3/4*": [44, 46, 48, 76, 79, 88, 107, 116, 178, 190, 203, 208, 218, 290, 317, 330, 335, 398, 489, 535, 538], "ζ = 1": [40, 40, 50, 77, 77, 94, 115, 115, 177, 193, 206, 206, 210, 291, 321, 330, 330, 398, 500, 535, 535]}, "(ζ, ζ, 0)": {"ζ = 0": [0, 0, 0, 53, 57, 62, 115, 122, 169, 189, 208, 213, 229, 278, 327, 335, 341, 397, 460, 525, 552], "ζ = 1/8*": [21, 24, 34, 56, 59, 63, 115, 117, 171, 188, 206, 213, 229, 278, 325, 334, 340, 398, 461, 527, 550], "ζ = 1/4*": [34, 41, 53, 59, 65, 75, 109, 113, 177, 186, 202, 210, 229, 280, 322, 333, 338, 399, 466, 531, 546], "ζ = 3/8*": [41, 46, 53, 63, 71, 94, 104, 110, 181, 187, 198, 209, 229, 283, 320, 328, 336, 400, 473, 532, 546], "ζ = 1/2": [41, 47, 52, 64, 74, 100, 102, 110, 180, 190, 195, 210, 228, 285, 321, 324, 336, 400, 476, 532, 548]}, "(0, 0, ζ)": {"ζ = 0": [0, 0, 0, 53, 53, 63, 115, 115, 189, 192, 208, 208, 230, 278, 327, 327, 338, 397, 500, 525, 525], "ζ = 1/4*": [19, 19, 35, 56, 56, 62, 116, 116, 187, 192, 208, 208, 227, 279, 328, 328, 336, 397, 500, 526, 526], "ζ = 1/2*": [32, 32, 54, 63, 63, 69, 116, 116, 182, 192, 207, 207, 221, 283, 329, 329, 330, 398, 500, 530, 530], "ζ = 3/4*": [38, 38, 52, 72, 72, 87, 116, 116, 179, 192, 206, 206, 213, 289, 324, 329, 329, 398, 500, 533, 533], "ζ = 1": [40, 40, 50, 77, 77, 94, 115, 115, 177, 193, 206, 206, 210, 291, 321, 330, 330, 398, 500, 535, 535]}}, "density_of_states": {"bin_width_cm-1": 40, "percent_of_modes": [4, 21, 13, 0, 11, 12, 1, 6, 12, 4, 0, 4, 1, 10]}, "mean_frequency_cm-1": 228, "mean_frequency_by_element_cm-1": {"Ag": 70, "In": 122, "Si": 388, "S": 255}, "debye_temperature_of_the_mean_frequency_K": 438, "widest_gap_cm-1": 59, "branch_groups": [{"branches": 8, "range_cm-1": [0, 122], "kinetic_energy_percent": {"Ag": 34, "S": 33, "In": 28}}, {"branches": 5, "range_cm-1": [169, 230], "kinetic_energy_percent": {"S": 75, "Si": 12}}, {"branches": 1, "range_cm-1": [278, 291], "kinetic_energy_percent": {"S": 89, "In": 10}}, {"branches": 3, "range_cm-1": [314, 341], "kinetic_energy_percent": {"S": 88}}, {"branches": 1, "range_cm-1": [397, 401], "kinetic_energy_percent": {"S": 98}}, {"branches": 1, "range_cm-1": [460, 500], "kinetic_energy_percent": {"Si": 57, "S": 43}}, {"branches": 2, "range_cm-1": [525, 552], "kinetic_energy_percent": {"Si": 65, "S": 35}}], "zero_point_energy_meV_per_atom": 42.5, "vibrational_free_energy_meV_per_atom": {"50 K": 42, "100 K": 37, "200 K": 18, "298 K": -10, "600 K": -137, "1000 K": -363}, "vibrational_entropy_J_per_K_mol_atoms": {"50 K": 5.2, "100 K": 12.1, "200 K": 23.4, "298 K": 31.6, "600 K": 47.8, "1000 K": 60.3}, "isochoric_heat_capacity_J_per_K_mol_atoms": {"50 K": 7.4, "100 K": 13.0, "200 K": 19.3, "298 K": 21.9, "600 K": 24.1, "1000 K": 24.6}, "isochoric_specific_heat_at_298_K_J_per_g_K": 0.404, "mean_on_site_force_constant_N_per_m": {"Ag": 47, "In": 155, "Si": 300, "S": 155}, "rms_displacement_along_one_axis_at_298_K_Å": {"Ag": 0.165, "In": 0.117, "Si": 0.107, "S": 0.125}, "rms_displacement_along_one_axis_at_0_K_Å": {"Ag": 0.054, "In": 0.043, "Si": 0.05, "S": 0.056}, "rms_displacement_by_axis_at_298_K_Å": {"Ag": {"c": 0.164, "perpendicular to c": 0.165}, "In": {"c": 0.125, "perpendicular to c": 0.112}, "Si": {"c": 0.104, "perpendicular to c": 0.108}, "S": {"c": 0.136, "perpendicular to c": 0.12}}}, "ground_state": {"method": "r²SCAN", "program": "dft", "energy_above_hull_meV_per_atom": 2, "magnetic_order": "none"}, "notes_on_the_results": {"notes": ["The zone's boundary is listed only where a wave doubles the cell. The softest mode there has 46% of its kinetic energy on Ag, 26% on In and 23% on S. Ag moves furthest."]}, "run_times": {"this_property": ["r²SCAN single point, 51 runs: from 10 s (7 atoms, 128 k-points) to 39 s (14 atoms, 64 k-points) on 4 vCPUs (AMD EPYC), summing to 19 min.", "r²SCAN DFPT permittivity and Born charges with their ground state (7 atoms, 5×5×5 k-mesh, further k-points of its own for the field's response): 12 s on 16 vCPUs (AMD EPYC).", "phonopy, phonon spectrum and thermal properties from given force constants (7 atoms): 2 s on 4 vCPUs (AMD EPYC).", "phonopy, phonon density of states from given force constants (7 atoms): 2 s on 4 vCPUs (AMD EPYC).", "phonopy, phonon dispersion from given force constants (7 atoms): 2 s on 4 vCPUs (AMD EPYC).", "Together these used 81 vCPU-minutes."]}}